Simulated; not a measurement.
{"formula": "LaFe2P2", "space_group": "I4/mmm", "property": "phonon-limited electrical resistivity", "method": {"name": "An attempt at harmonic phonons and their coupling to each spin's electrons by linear response in PBEsol, without spin–orbit coupling", "program": "dft", "known_error": "It leaves out magnons and disorder of the spins, and in our tests it gave 0.24 to 0.79 times the measured resistivities of seven magnets that are ordered at 300 K, and Fe's current a polarisation of 21%, against 77% measured in a film (arXiv:2412.20531)."}, "notes": ["It's in PBEsol since we don't run r²SCAN's linear response on magnets.", "The remaining notes are on the crystal's structure and ground state.", "r²SCAN puts the magnetic metals Cr, Fe and Co too low in energy beside many of their compounds, so one that has been made can seem unstable, most of all where that element is among its competing phases.", "In square sheets of Fe in tetrahedra, r²SCAN gives moments that are too large, and often a gap. Real crystals with such sheets are mostly metals, with smaller moments or, as in FeSe and LiFeAs, no magnetic order.", "r²SCAN can give a metal moments that are too large, or that the real one lacks, and can choose the wrong order."], "caution": "The crystal's structure or ground state is in some doubt; see the notes after the results.", "structure": {"cell": {"a": 3.807, "c": 11.661}, "sites": [["La", "2a", 0, 0, 0], ["Fe", "4d", 0, 0.5, 0.25], ["P", "4e", 0, 0, 0.3578]], "relaxed_in": "r²SCAN", "starting_structure": "a calculated one from the Materials Project"}, "values": {"resistivity_300K_microohm_cm": null}, "ground_state": {"method": "r²SCAN", "program": "dft", "energy_above_hull_meV_per_atom": 7, "magnetic_order": "antiferromagnetic"}, "notes_on_the_results": {"notes": ["No value is given. PBEsol loses its moments, so the response would be of another state than the ground state's. Either state may be the real one.", "The remaining notes are on the crystal's structure and ground state.", "In its magnetic order, a distortion strains the crystal by up to 1.5%, which is averaged out in the structure that is given."]}, "run_times": {"this_property": ["PBEsol single point, 2 runs (10 atoms): 9 s (75 k-points, spin-polarised) and 15 s (640 k-points) on 4 vCPUs (AMD EPYC).", "PBEsol single point (10 atoms, 640 k-points, spin-polarised): 9 s on 16 vCPUs (AMD EPYC).", "PBEsol relaxation, 2 runs (10 atoms): 7 s (300 k-points, 3 steps) and 13 s (256 k-points, spin-polarised, 8 steps) on 16 vCPUs (AMD EPYC).", "Together these used 9.3 vCPU-minutes."]}}